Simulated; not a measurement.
{"property": "core-level binding energies and their shifts (XPS)", "surface": "amorphous Ta₂O₅ with 4.7 OH per nm²", "species": "Hf(NMe2)4 (tetrakis(dimethylamido)hafnium), after a reaction on the surface. It has become C8H26HfN4 (with H2 from the slab, bonded to the surface's O). Within the slab 2 O–H bonds opened.", "structure_from": "r²SCAN+rVV10 in our DFT code relaxed it, after a search with a learned potential. That search was for the whole adsorbate and met this product on the way, so other products may lie lower, and the barrier to it wasn't calculated. In that functional it lies at -4.31 eV from the clean slab and the free adsorbate.", "series": ["Core levels of the products of the adsorption of Hf(NMe2)4 on hydroxylated amorphous oxides, changing the oxide"], "slab": "The slab was cut from a glass that the learned potential PET-MAD-S 1.6 quenched from the melt, and that r²SCAN+rVV10 relaxed to zero stress. Its lower part is held, and carries three split water molecules. That potential placed the water, and annealed the slab, and r²SCAN+rVV10 then chose among several forms. Here its cell has 66 O, 24 Ta, 36 H, Hf, 8 C and 4 N in all, on 1.27 nm², which makes 0.79 of the added species per nm². This is one patch of 1.3 nm² of one glass, whose sites differ from each other and from other patches'. The clean face is metastable, as a rearranged form of a slab of 102 atoms lies about 1.0 eV lower in r²SCAN+rVV10.", "definition": "A binding energy is the energy that takes one electron out of that atom's core shell, with the other electrons relaxed and the nuclei held, as in the main line of an X-ray photoelectron spectrum (XPS). It counts from the clean face's vacuum level, with the substrate's own lines held where they are on the clean face, as spectra are aligned in practice. A measured spectrum counts from the sample's Fermi level, and so lies several eV lower, so it's the distances between the lines here, the substrate's included, that compare with one. A shift is this line less the other, so that a positive one is a higher binding energy. Its initial-state part is the change in the depth of the shell's Kohn–Sham level without a hole, and its final-state part is the rest, which is negative where the hole is better screened. Satellites, multiplets and vibrations are left out.", "method": "Plane-wave PAW DFT in VASP 6.6.1, in r²SCAN, HSE06 and PBEsol, all on that one structure, with a cutoff of 450 eV, real-space projectors, Gaussian smearing of 0.05 eV, the Γ point, and the Coulomb kernel cut off across the vacuum. The PAW files are O, Ta_pv, H, Hf_sv_GW, C and N_GW. Each energy is the difference of two self-consistent total energies, with and without the hole (ΔSCF). The hole is spherical and has no spin, and the rest of the core is frozen. The runs have no spin. The electron leaves the slab. Our own classical correction turns the thin slab, with a hole in every cell, into a thick solid with one hole. It treats the hole as a charge in a layered dielectric (after Komsa and Pasquarello, Phys. Rev. Lett. 110, 095505, 2013), whose permittivity is the slab's own answer to a field in r²SCAN. With a hole the bands' fillings are held, with few or no empty bands, so VASP's warnings of too few bands and of their order are expected. The energy is minimised until a step gains under 3 meV, or for at most 16 steps (twice, if those still gain over 30), in PBEsol from the ground state's orbitals, and then in each other functional from the last one's. That aims at the state which grows out of the ground state, though where the hole pulls an empty level down, electrons can drift into it. Charges are Bader's, from critic2, and count the hole's own. They're only a rough guide to a shift, since a hole makes its atom's basin swell, and the border between two atoms of one element moves easily. So a species' gain of Bader electrons overstates what the hole draws from the slab, most of all where its atom is bonded to the surface. A bond here is a distance within about 0.4 Å of the sum of two covalent radii.", "scale": "The calculation gives only differences, so each functional is made to match one measured line of each element, which no shift depends on: Hf 4f7/2 at 14.2 eV from the Fermi level in hafnium (as given by the X-Ray Data Booklet), with HSE06 made to match r²SCAN on HfCl4 gas instead; N 1s at 405.52 eV in NH3 gas (as given by Jana and Herbert, 2023); C 1s at 290.84 eV in CH4 gas (as given by Wang and Chong, 2025); O 1s at 539.9 eV in H2O gas (as given by Ozaki et al., 2016); Ta 4f7/2 at 21.6 eV from the Fermi level in tantalum (as given by the X-Ray Data Booklet), with HSE06 made to match r²SCAN on TaCl5 gas instead. ", "known_errors": "Our lab check was on OH, water and small molecules on oxides, half of them on TiO₂. r²SCAN missed 14 measured shifts between two lines of one element in one sample by 0.30 eV on average, or 11% of their mean size (HSE06 by 0.31 eV and PBEsol by 0.29 eV), and by 1.1 at most, and had the right sign in 14 of the 14 of 0.2 eV or more. It missed 4 distances between lines of unlike elements by 0.34 eV on average, or 0.16% (HSE06 by 0.26 eV and PBEsol by 0.53 eV), and by 0.5 at most. That met our own marks. It had no case like this one, with such a species on this sort of substrate, so these values' errors may be larger. A transition metal's own line in a compound is less sure: r²SCAN missed 6 measured shifts of Ti, Cr, Fe and Co between gases by 0.45 eV on average, or 18% (HSE06 by 0.30 eV). The scale of Hf and Ta is set in a metallic crystal, and carries over to other materials less well. On such scales r²SCAN's binding energies of gases were off from measurements by -0.1 to +0.1 eV for Sn, -1.2 to -0.3 eV for Ti, -1.1 to -0.3 eV for Cr, +0.3 to +0.4 eV for Fe and +0.2 to +0.9 eV for Co (at most 0.3%), and no other element was tested. A distance between such a line and another element's has that error too, and shifts between like compounds should be surer. On the molecules by which we chose the PAW files, r²SCAN's shifts differed on average from those of all-electron PySCF, whose whole core relaxes, by 0.04 eV for Hf (2%; 3 molecules; 0.25 eV in the final-state part alone), 0.04 eV for N (1%; 8 molecules; 0.02 eV in the final-state part alone), 0.05 eV for C (1%; 10 molecules; 0.03 eV in the final-state part alone), 0.03 eV for O (2%; 8 molecules; 0.05 eV in the final-state part alone) and 0.19 eV for Ta (6%; 3 molecules; 0.07 eV in the final-state part alone). In tests on a few insulators and semiconductors, a line moved by 0.03 eV on average and 0.16 at most with the holes twice as far apart, at the same coverage (21 holes, in PBEsol); by 0.03 eV on average and 0.10 at most with a thicker slab (9 holes, in PBEsol); by 0.01 eV on average and 0.08 at most with a finer k-mesh (15 holes, in PBEsol); by 0.03 eV on average and 0.13 at most with a cutoff of 600 eV and exact projectors (9 holes, in r²SCAN). Between our thin slabs of one compound, the distance of the substrate's own lines from each other varies by up to about 0.4 eV (0.7 in SrTiO₃). No shift of a surface species from a free molecule was checked against measurements, and such a one also has the error of the face's vacuum level. The lines are for this coverage, and include the field of the species in the other cells. In three PBEsol tests outside metals, a quarter of the coverage moved a line by 0.14 to 0.37 eV, or 14 to 27% of the species' change to the vacuum level. A line also depends on its structure: bonds 0.02 Å shorter moved one molecule's Hf 4f by 0.22 eV.", "substrate": {"about": "Its own lines are of a hole on one atom near the clean slab's middle, which is only 6 Å under its outermost atoms, moved by their initial-state shifts to the mean of that element's atoms there.", "binding_energy_eV": {"Ta 4f7/2": {"r²SCAN": 31.09, "HSE06": 31.19, "PBEsol": 30.48}, "O 1s": {"r²SCAN": 535.23, "HSE06": 535.32, "PBEsol": 535.34}}, "standard_deviation_of_those_atoms'_levels_in_r²SCAN_eV": {"Ta": 0.24, "O": 0.39}, "electronic_permittivity_in_the_slab's_middle_in_r²SCAN": 4.7, "change_of_the_vacuum_level_from_the_clean_face's_in_r²SCAN_eV": -0.8}, "lines": [{"line": "Hf 4f7/2", "atom": "Hf1", "which_is": "Hf in C8H26HfN4, bonded to 4 N, and to 2 O of the surface", "atoms_like_it_with_itself": 1, "bond_lengths_ang": {"N": [2.03, 2.07, 2.34, 2.36], "surface O": [2.08, 2.3]}, "height_over_the_clean_face's_outermost_heavy_atom_ang": 0.1, "binding_energy_eV": {"r²SCAN": 21.0, "HSE06": 21.03, "PBEsol": 20.6}, "shifts": [{"from": "free Hf(NMe2)4's Hf bonded to 4 N", "eV": {"r²SCAN": 0.8, "HSE06": 0.85, "PBEsol": 0.68}, "initial-state_part_in_r²SCAN_eV": 1.69, "final-state_part_in_r²SCAN_eV": -0.89}], "in_r²SCAN": {"bader_charge_without_and_with_the_hole_e": [2.49, 2.52], "species'_gain_of_bader_electrons_with_the_hole": 0.23, "correction_for_the_hole's_images_already_included_eV": 2.86}}, {"line": "N 1s", "atom": "N2", "which_is": "N in C8H26HfN4, bonded to H, 2 C and Hf", "atoms_like_it_with_itself": 2, "bond_lengths_ang": {"H": [1.02], "C": [1.47, 1.48], "Hf": [2.34]}, "hydrogen_bonds": ["donated to O, 2.05 Å from the H"], "height_over_the_clean_face's_outermost_heavy_atom_ang": 0.0, "binding_energy_eV": {"r²SCAN": 404.84, "HSE06": 404.95, "PBEsol": 404.84}, "shifts": [{"from": "free Hf(NMe2)4's N bonded to 2 C and Hf", "eV": {"r²SCAN": 1.88, "HSE06": 1.94, "PBEsol": 1.71}, "initial-state_part_in_r²SCAN_eV": 2.37, "final-state_part_in_r²SCAN_eV": -0.49}], "in_r²SCAN": {"bader_charge_without_and_with_the_hole_e": [-1.24, -1.22], "species'_gain_of_bader_electrons_with_the_hole": 0.1, "range_of_the_like_atoms'_initial-state_shifts_from_this_one_eV": [0.0, 0.24], "correction_for_the_hole's_images_already_included_eV": 2.78}}, {"line": "C 1s", "atom": "C3", "which_is": "C in C8H26HfN4, bonded to 3 H and N", "atoms_like_it_with_itself": 1, "bond_lengths_ang": {"H": [1.09, 1.1, 1.1], "N": [1.46]}, "height_over_the_clean_face's_outermost_heavy_atom_ang": -1.2, "binding_energy_eV": {"r²SCAN": 289.81, "HSE06": 289.85, "PBEsol": 289.73}, "shifts": [{"from": "free Hf(NMe2)4's C bonded to 3 H and N (the mean of 8 such atoms, at 290.92 eV in r²SCAN, which lie from 290.85 to 290.98)", "eV": {"r²SCAN": -1.11, "HSE06": -1.09, "PBEsol": -1.16}, "initial-state_part_in_r²SCAN_eV": 0.1, "final-state_part_in_r²SCAN_eV": -1.21}], "in_r²SCAN": {"bader_charge_without_and_with_the_hole_e": [0.37, -0.79], "species'_gain_of_bader_electrons_with_the_hole": 0.08, "correction_for_the_hole's_images_already_included_eV": 2.7}}, {"line": "C 1s", "atom": "C4", "which_is": "C in C8H26HfN4, bonded to 3 H and N", "atoms_like_it_with_itself": 7, "bond_lengths_ang": {"H": [1.09, 1.1, 1.1], "N": [1.45]}, "height_over_the_clean_face's_outermost_heavy_atom_ang": 3.1, "binding_energy_eV": {"r²SCAN": 290.83, "HSE06": 290.88, "PBEsol": 290.76}, "shifts": [{"from": "free Hf(NMe2)4's C bonded to 3 H and N (the mean of 8 such atoms, at 290.92 eV in r²SCAN, which lie from 290.85 to 290.98)", "eV": {"r²SCAN": -0.09, "HSE06": -0.06, "PBEsol": -0.13}, "initial-state_part_in_r²SCAN_eV": 0.76, "final-state_part_in_r²SCAN_eV": -0.85}], "in_r²SCAN": {"bader_charge_without_and_with_the_hole_e": [0.47, -0.76], "species'_gain_of_bader_electrons_with_the_hole": 0.11, "range_of_the_like_atoms'_initial-state_shifts_from_this_one_eV": [-0.13, 0.38], "correction_for_the_hole's_images_already_included_eV": 3.15}}, {"line": "N 1s", "atom": "N5", "which_is": "N in C8H26HfN4, bonded to 2 C and Hf", "atoms_like_it_with_itself": 2, "bond_lengths_ang": {"C": [1.45, 1.46], "Hf": [2.03]}, "height_over_the_clean_face's_outermost_heavy_atom_ang": 0.0, "binding_energy_eV": {"r²SCAN": 402.73, "HSE06": 402.78, "PBEsol": 402.85}, "shifts": [{"from": "free Hf(NMe2)4's N bonded to 2 C and Hf", "eV": {"r²SCAN": -0.23, "HSE06": -0.23, "PBEsol": -0.28}, "initial-state_part_in_r²SCAN_eV": 0.79, "final-state_part_in_r²SCAN_eV": -1.02}], "in_r²SCAN": {"bader_charge_without_and_with_the_hole_e": [-1.3, -1.21], "species'_gain_of_bader_electrons_with_the_hole": 0.12, "correction_for_the_hole's_images_already_included_eV": 2.82}}, {"line": "O 1s", "atom": "O6", "which_is": "surface O bonded to 2 Ta, and to Hf of the species", "atoms_like_it_with_itself": 1, "bond_lengths_ang": {"Ta": [2.0, 2.17], "species Hf": [2.08]}, "height_over_the_clean_face's_outermost_heavy_atom_ang": -1.9, "binding_energy_eV": {"r²SCAN": 535.23, "HSE06": 535.3, "PBEsol": 535.3}, "shifts": [{"from": "the substrate's own line", "eV": {"r²SCAN": -0.01, "HSE06": -0.02, "PBEsol": -0.05}, "initial-state_part_in_r²SCAN_eV": -0.08, "final-state_part_in_r²SCAN_eV": 0.07}], "in_r²SCAN": {"bader_charge_without_and_with_the_hole_e": [-1.28, -0.79], "correction_for_the_hole's_images_already_included_eV": 2.6}}, {"line": "O 1s", "atom": "O7", "which_is": "surface O bonded to 2 Ta", "atoms_like_it_with_itself": 1, "bond_lengths_ang": {"Ta": [1.92, 1.95]}, "hydrogen_bonds": ["accepted from N, 2.05 Å from the H"], "height_over_the_clean_face's_outermost_heavy_atom_ang": -1.9, "binding_energy_eV": {"r²SCAN": 535.02, "HSE06": 535.05, "PBEsol": 535.1}, "shifts": [{"from": "the substrate's own line", "eV": {"r²SCAN": -0.21, "HSE06": -0.26, "PBEsol": -0.24}, "initial-state_part_in_r²SCAN_eV": -0.21, "final-state_part_in_r²SCAN_eV": 0.0}], "in_r²SCAN": {"bader_charge_without_and_with_the_hole_e": [-1.19, -0.73], "correction_for_the_hole's_images_already_included_eV": 2.54}}, {"line": "O 1s", "atom": "O8", "which_is": "surface O bonded to H and Ta, and to Hf of the species", "atoms_like_it_with_itself": 1, "bond_lengths_ang": {"H": [0.96], "Ta": [2.1], "species Hf": [2.3]}, "height_over_the_clean_face's_outermost_heavy_atom_ang": 0.0, "binding_energy_eV": {"r²SCAN": 536.96, "HSE06": 537.01, "PBEsol": 536.91}, "shifts": [{"from": "the substrate's own line", "eV": {"r²SCAN": 1.73, "HSE06": 1.69, "PBEsol": 1.57}, "initial-state_part_in_r²SCAN_eV": 0.6, "final-state_part_in_r²SCAN_eV": 1.13}], "in_r²SCAN": {"bader_charge_without_and_with_the_hole_e": [-1.29, -0.85], "correction_for_the_hole's_images_already_included_eV": 2.74}}], "agreement_of_the_functionals": {"shifts_whose_sign_they_agree_on": 6, "shifts_whose_sign_they_disagree_on": 0, "other_shifts_within_0.1_eV_of_zero_in_one_or_more": 2, "their_mean_span": "0.11 eV, or 14% of the shifts' mean size"}, "clean_face's_top_atoms'_binding_energies_in_r²SCAN_eV": ["O bonded to H and Ta, 1.2 Å deep: 535.55", "O bonded to H and Ta, 0.3 Å deep: 537.35", "O bonded to H and 2 Ta, 1.8 Å deep: 536.95", "O bonded to 2 Ta, 3.0 Å deep: 535.31", "O bonded to 3 Ta, 2.8 Å deep: 535.59"], "structure": {"about": "In Å, with z along the outward normal. The atoms with lines are numbered, and the rest of the species and the slab's nearest atoms follow.", "cell_ang": [[11.128, 0.0, 0.0], [-0.443, 11.412, 0.0], [0.0, 0.0, 26.0]], "atoms": ["Hf1 0.00 0.00 0.00", "N2 -1.36 -1.89 -0.17", "C3 2.70 -0.88 -1.29", "C4 0.90 0.18 2.95", "N5 1.79 -0.96 -0.15", "O6 -0.46 0.31 -2.01", "O7 -3.15 -0.59 -2.00", "O8 -2.04 1.05 -0.14", "H 0.05 2.66 -0.59", "H -1.75 -1.80 -1.12", "C 2.32 -1.92 0.81", "H 2.47 -2.90 0.33", "H 3.30 -1.60 1.19", "H 1.64 -2.05 1.66", "H 3.68 -0.49 -0.98", "H 2.32 -0.23 -2.07", "H 2.88 -1.87 -1.72", "N -0.25 0.20 2.05", "C -1.44 0.51 2.82", "H 0.82 -0.62 3.70", "H 1.83 0.05 2.41", "H 0.97 1.13 3.51", "H -2.33 0.50 2.19", "H -1.36 1.50 3.30", "H -1.59 -0.22 3.63", "C 1.94 2.35 -1.23", "N 0.87 2.18 -0.22", "C 1.25 2.85 1.03", "H 1.64 1.94 -2.19", "H 2.84 1.84 -0.88", "H 2.17 3.42 -1.37", "H 2.10 2.32 1.47", "H 1.53 3.89 0.85", "H 0.42 2.81 1.73", "C -0.65 -3.17 -0.10", "C -2.54 -1.94 0.73", "H 0.16 -3.17 -0.83", "H -0.24 -3.31 0.90", "H -1.34 -3.99 -0.32", "H -3.11 -1.02 0.62", "H -3.18 -2.78 0.47", "H -2.19 -2.03 1.76", "H -2.16 1.87 0.34", "Ta -2.44 1.19 -2.21", "Ta -4.43 -1.77 -2.88", "Ta -0.27 -0.26 -3.91", "O -1.63 3.00 -1.87", "H 0.02 5.98 -0.43", "O 2.76 -3.77 -3.18", "O -2.83 -3.14 -2.81", "O -1.81 0.91 -3.98", "O -0.38 5.12 -0.57", "O 1.23 0.69 -4.39", "O 0.14 -1.97 -3.16", "O -5.13 -2.55 -1.28", "O -0.64 6.65 -2.97", "O -4.13 1.85 -2.65", "O -5.64 -0.30 -3.08", "O 0.42 4.12 -3.41", "Ta -1.01 4.70 -2.34", "H 4.60 -5.98 -1.91", "O -3.71 -1.40 -4.74", "H -5.51 -3.45 -1.32", "O 3.79 1.90 -4.32", "Ta 1.15 -3.41 -4.05", "O 3.40 -6.48 -4.26"]}, "run_times": ["the ground state of a slab in VASP, in PBEsol and then r²SCAN and then HSE06, with its answer to a field (139 atoms): 3,209 s on 16 vCPUs (Intel Xeon).", "a core hole of a slab in VASP, in PBEsol and then r²SCAN and then HSE06, 8 runs (139 atoms): 1,237 to 1,851 s each on 16 vCPUs (AMD EPYC, Intel Xeon)."]}